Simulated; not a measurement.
{"material": "A free film of antipolar orthorhombic (Pbca) HfO2 with (211) faces, 5 layers of cations thick, at +1.5% biaxial strain, bare", "series": ["A free film of antipolar orthorhombic (Pbca) HfO2 with (211) faces, 5 layers of cations thick, bare. What changes is the strain.", "A free film of HfO2 with faces that come from the fluorite cube's {111}, 5 layers of cations thick, at +1.5% biaxial strain, bare. What changes is the phase and its face.", "A free film of a compound in the phase antipolar orthorhombic (Pbca) with (211) faces, 5 layers of cations thick, at +1.5% biaxial strain, bare. What changes is the compound."], "method": "Plane-wave PAW DFT in VASP 6.6.1, with static nuclei and a 600 eV cutoff, on a neutral periodic film of Hf40O80 with 14 Å of vacuum and a dipole correction. It was cut from the crystal's r²SCAN+rVV10 structure (indexed on a cell of 9.976, 5.215 and 5.042 Å at 90.0°, 90.0° and 90.0°), with a face of 7.363 × 12.520 Å at 88.9°. Energies are on a 1×1 k-mesh that is shifted off Γ. Levels are on a 2×2 one with Γ, which can miss a band's edge, and so are HSE06's energies, as differences from r²SCAN+rVV10's. One-shot HSE06 is HSE06's energy and levels on r²SCAN+rVV10's orbitals, without self-consistency. There is no vibrational energy, substrate or electrode. The learned potential PET-MAD, with an electrostatic term of ours, relaxed 417 arrangements of a face on 1 cut between the layers of cations, with the inside held, and then 28 whole films. It also relaxed 9 starts made from the forms that like films take at another thickness or strain, in a smaller cell or in a like compound. With steps from PET-MAD, r²SCAN+rVV10 relaxed 4 structures, and this is the lowest that keeps the phase. The others ended +0.00, +0.00 and -0.57 eV from it. No larger cell was searched, and no other phase unless this film or a like one fell into it. Every atom was free, with no symmetry. The other functionals' values are single points on that structure and on its crystal's. By our own marks, a film keeps its phase if at most a twentieth of its middle layers' bonds break, as few are new, and as vectors they lie within 0.35 Å of the crystal's on average. A bond that moves by over 1.2 Å counts as broken.", "known_errors": ["r²SCAN+rVV10's bare surface energies, as means over Wulff shapes, against 17 measured on oxides, nearly all by calorimetry on powders: 28% off on average (our mark is 25%), and 7 are too large in size; the changes between them are 79% off (mark 50%), and 37 of 49 go the right way. This missed our marks. The measurements disagree too: monoclinic ZrO2 has 3.45 J/m² by its heat of solution (Radha et al., 2009), and 1.93 by that of adsorbing water (Drazin and Castro, 2015).", "r²SCAN+rVV10's shifts of the outer atoms, against 18 from diffraction on TiO2, Al2O3, MgO and ZnO: 64% off on average (our mark is 40%), and 12 are too large in size; 16 of 18 have the right sign. This missed our marks.", "The crystals' ionisation energies in HSE06, one-shot or self-consistent, against 9 from photoemission on oxides and GaN: 7% off on average (our mark is 10%), and 3 are too large in size; the changes between them are 71% off (mark 50%), and 24 of 27 go the right way. This missed our marks.", "A search with twice the effort, from another seed, found a lower form, by over 0.02 J/m², in 0 of 40 bare films that keep their phase. The largest gain was 0.00 J/m², or 0% of their mean surface energy.", "The records give the forms so found, but a film with no such start may have missed as much.", "In PBEsol, Quantum ESPRESSO's energies for each area differ from VASP's by 1.1% on average, in 82 of our bare films.", "On average over the 348 of our bare HfO2 films that had both, one-shot HSE06 differs from self-consistent HSE06 by 0.3% in the energy for each area, +0.05 eV (+0.6%) in the ionisation energy and +0.13 eV (+2.5%) in the gap.", "Another code, our DFT code, with its own PAW files, puts the polar, antipolar and tetragonal crystals' r²SCAN+rVV10 energies over the monoclinic's within 2.1 meV per cation of VASP's, and within 3.5%."], "doubts": ["Some of these results are doubtful; see the notes after them."], "thickness_at_the_crystal's_density_nm": 1.45, "r²SCAN+rVV10_phase": "Of the 106 bonds that its middle has as cut, it has broken 0, and it has made 0 new. As vectors they lie 0.03 Å from the crystal's. The coordination there is 6.8. So it keeps its phase. It is only metastable, as another film that was found lies 0.57 eV a cell (14 meV per cation) lower in r²SCAN+rVV10, at the same lattice. Of the 106 bonds that that one's middle has as cut, it has broken 16, and it has made 4 new. As vectors they lie 0.42 Å from the crystal's. The coordination there is 6.8. So it has left its phase, as it was cut. Of the compound's crystals that we calculated, each turned and strained to fit, the nearest to its middle is monoclinic (P2₁/c), with the atoms a root-mean-square 0.50 Å off, and the next is polar orthorhombic (Pca2₁), at 0.52 Å. That is no close fit.", "energies": {"about": "The film's energy over that of its crystal under the same strain, for the area of its two faces, so it's their mean.", "surface_energy_J_per_m2": {"r²SCAN+rVV10": 1.703, "r²SCAN": 1.448, "PBEsol": 1.366, "LDA": 1.608, "one-shot HSE06": 1.314, "spread_as_percent_of_the_main_value": 23}, "the_compound's_usual_phase": "monoclinic (P2₁/c)", "the_film's_energy_over_that_phase's_crystal_meV_per_cation": {"r²SCAN+rVV10": 533.4, "r²SCAN": 473.9, "PBEsol": 452.9, "LDA": 528.6, "one-shot HSE06": 451.8}, "its_own_crystal's_part_of_that_meV_per_cation": {"r²SCAN+rVV10": 43.6, "r²SCAN": 57.6, "PBEsol": 60.1, "LDA": 66.1, "one-shot HSE06": 73.7}}, "r²SCAN+rVV10_stress": {"about": "The film's stress beyond its crystal's, as the mean of its two faces. It's positive where a face would shrink, and x is along the cell's first axis.", "surface_stress_N_per_m": {"xx": 3.48, "yy": 3.73, "xy": 0.0}, "the_crystal's_own_GPa": {"xx": 6.11, "yy": 6.34, "xy": 0.53}}, "levels_eV": {"the_top's_vacuum_over_the_bottom's": {"r²SCAN+rVV10": 0.0, "r²SCAN": 0.0, "PBEsol": 0.0, "LDA": 0.0}, "about_the_edges": "Against the vacuum beside each face. The film's own edges are its last filled and first empty levels, wherever in the film they lie. The crystal's edges are those of the bulk, placed by the mean potential at the middle layers' cations, so they leave out surface states and confinement.", "the_film's_own_edges": {"r²SCAN+rVV10": {"top": {"ionisation_energy": 6.97, "electron_affinity": 2.67}, "bottom": {"ionisation_energy": 6.97, "electron_affinity": 2.67}, "gap": 4.3}, "one-shot HSE06": {"top": {"ionisation_energy": 7.71, "electron_affinity": 2.18}, "bottom": {"ionisation_energy": 7.71, "electron_affinity": 2.18}, "gap": 5.53}}, "the_crystal's_edges": {"r²SCAN+rVV10": {"top": {"ionisation_energy": 7.45, "electron_affinity": 2.66}, "bottom": {"ionisation_energy": 7.45, "electron_affinity": 2.66}, "gap": 4.79}, "one-shot HSE06": {"top": {"ionisation_energy": 8.21, "electron_affinity": 2.17}, "bottom": {"ionisation_energy": 8.21, "electron_affinity": 2.17}, "gap": 6.04}}}, "r²SCAN+rVV10_structure": {"about": "Coordinations are Hoppe's effective ones, with their weighted bond lengths. An anion's charge is Bader's, with its hydrogens'. A face's anions are those down to 1.2 Å under its outer layer of cations.", "space_group_within_0.05_A": "P-1", "its_cut_leaves_two_like_faces": true, "the_crystal": {"coordination": 6.9, "bond_A": 2.143, "bader_charge_e": 2.67, "anions": ["8 O on 3 cations at 2.11 Å, -1.33 e", "8 O on 4 cations at 2.18 Å, -1.34 e"]}, "layers_of_cations_from_the_top": {"coordination": [5.6, 6.8, 6.8, 6.8, 5.6], "bond_A": [2.116, 2.142, 2.143, 2.142, 2.116], "bader_charge_e": [2.64, 2.67, 2.67, 2.67, 2.64]}, "spacings_between_them_A": [2.903, 2.9, 2.9, 2.904], "their_changes_from_the_crystal's_percent": [0.2, 0.1, 0.1, 0.2], "each_face's_anions_and_any_foreign_ones_inside": {"top": ["3 O on 2 cations at 1.99 Å, -1.26 e", "8 O on 3 cations at 2.17 Å, -1.34 e", "4 O on 4 cations at 2.19 Å, -1.34 e"], "bottom": ["3 O on 2 cations at 1.99 Å, -1.26 e", "8 O on 3 cations at 2.17 Å, -1.34 e", "4 O on 4 cations at 2.19 Å, -1.34 e"]}, "cell_A": [[7.363, 0.0, 0.0], [0.249, 12.517, 0.0], [0.0, 0.0, 27.9]], "fractional_positions": {"O": "0.4928 0.0867 0.7489; 0.8779 0.9854 0.7414; 0.6113 0.4896 0.7405; 0.7483 0.2626 0.7390; 0.2127 0.7468 0.7350; 0.2336 0.2805 0.7337; 0.7217 0.7663 0.7312; 0.9971 0.5010 0.7164; 0.2418 0.9451 0.7163; 0.9858 0.1637 0.6877; 0.4756 0.6651 0.6867; 0.9720 0.6893 0.6761; 0.6111 0.9490 0.6752; 0.3456 0.4562 0.6743; 0.4760 0.2020 0.6740; 0.7376 0.3700 0.6636; 0.9816 0.9044 0.6470; 0.0937 0.3206 0.6383; 0.3576 0.8175 0.6372; 0.2391 0.0810 0.6363; 0.7162 0.5780 0.6335; 0.7340 0.1080 0.6293; 0.2173 0.6082 0.6230; 0.7208 0.7736 0.6104; 0.4745 0.3290 0.5946; 0.9753 0.4968 0.5843; 0.4681 0.9913 0.5817; 0.4750 0.5251 0.5740; 0.9669 0.0209 0.5738; 0.8427 0.2823 0.5707; 0.0971 0.7845 0.5695; 0.2206 0.1918 0.5618; 0.4638 0.7409 0.5426; 0.5954 0.1442 0.5341; 0.8389 0.6455 0.5328; 0.7237 0.9084 0.5323; 0.2088 0.4070 0.5290; 0.2210 0.9388 0.5228; 0.7111 0.4347 0.5186; 0.2105 0.6034 0.5076; 0.9655 0.1542 0.4923; 0.4649 0.3228 0.4813; 0.9550 0.8189 0.4772; 0.9673 0.3506 0.4709; 0.4523 0.8492 0.4677; 0.3371 0.1121 0.4672; 0.5806 0.6133 0.4659; 0.7121 0.0168 0.4574; 0.9554 0.5658 0.4381; 0.0788 0.9731 0.4305; 0.3333 0.4752 0.4293; 0.2091 0.7367 0.4262; 0.7011 0.2325 0.4260; 0.7078 0.7664 0.4183; 0.2006 0.2608 0.4156; 0.7015 0.4286 0.4053; 0.4551 0.9840 0.3895; 0.9586 0.1494 0.3770; 0.4421 0.6497 0.3707; 0.4599 0.1797 0.3664; 0.9368 0.6767 0.3637; 0.8183 0.9401 0.3628; 0.0822 0.4370 0.3616; 0.1943 0.8532 0.3529; 0.4384 0.3876 0.3364; 0.7002 0.5555 0.3260; 0.8306 0.3016 0.3256; 0.5649 0.8086 0.3248; 0.2040 0.0683 0.3239; 0.7005 0.0926 0.3132; 0.1903 0.5940 0.3123; 0.9342 0.8126 0.2835; 0.1790 0.2566 0.2835; 0.4543 0.9913 0.2688; 0.9426 0.4773 0.2661; 0.9633 0.0109 0.2650; 0.4276 0.4951 0.2609; 0.5648 0.2680 0.2594; 0.2981 0.7723 0.2586; 0.6831 0.6710 0.2511", "Hf": "0.9915 0.8545 0.7148; 0.5230 0.3523 0.7124; 0.7191 0.0951 0.7101; 0.2750 0.1184 0.7101; 0.9785 0.3298 0.7071; 0.7366 0.6090 0.7070; 0.4522 0.8336 0.7055; 0.2034 0.6047 0.6970; 0.9929 0.1734 0.6115; 0.4910 0.6763 0.6088; 0.7391 0.9395 0.6081; 0.2439 0.4357 0.6052; 0.4623 0.1638 0.6018; 0.9498 0.6672 0.6007; 0.2052 0.9285 0.5989; 0.7071 0.4263 0.5964; 0.4857 0.0013 0.5056; 0.9799 0.5041 0.5052; 0.7343 0.2648 0.5018; 0.2280 0.7666 0.5014; 0.9479 0.9909 0.4986; 0.4417 0.4927 0.4981; 0.1961 0.2535 0.4947; 0.6903 0.7563 0.4944; 0.4689 0.3313 0.4035; 0.9707 0.8292 0.4010; 0.2261 0.0904 0.3992; 0.7136 0.5938 0.3982; 0.9321 0.3219 0.3947; 0.4368 0.8182 0.3919; 0.6850 0.0813 0.3911; 0.1831 0.5842 0.3884; 0.9726 0.1530 0.3029; 0.7237 0.9240 0.2945; 0.4394 0.1487 0.2929; 0.1974 0.4279 0.2928; 0.4569 0.6625 0.2899; 0.9010 0.6393 0.2898; 0.6529 0.4053 0.2876; 0.1844 0.9031 0.2852"}}, "notes_on_the_results": {"doubts": ["No barrier towards the lower film was calculated, so this one may only rest on a shoulder on the way there."]}, "run_times": ["a crystal's r²SCAN+rVV10 relaxation in VASP, with steps from PET-MAD, 4 runs (12 to 24 atoms): 415 to 1,077 s each on 16 vCPUs (AMD EPYC).", "a search of the faces with the learned potential PET-MAD, 2 runs (120 atoms): 389 to 928 s each on 16 vCPUs (AMD EPYC).", "a film's r²SCAN+rVV10 relaxation in VASP, with steps from PET-MAD, 4 runs (120 atoms): 858 to 1,586 s each on 32 vCPUs (AMD EPYC, Intel Xeon).", "relaxations with the learned potential PET-MAD, 2 runs (120 atoms): 104 to 118 s each on 8 vCPUs (AMD EPYC, Intel Xeon).", "a film's single points in VASP, in r²SCAN+rVV10, r²SCAN, PBEsol and the LDA, with Bader's charges by critic2 (120 atoms): 1,688 s on 32 vCPUs (AMD EPYC).", "a film's one-shot HSE06 single point in VASP, after one in r²SCAN+rVV10 (120 atoms): 5,172 s on 32 vCPUs (AMD EPYC).", "a crystal's single points in VASP, in r²SCAN+rVV10, r²SCAN, PBEsol and the LDA, with Bader's charges by critic2, 2 runs (24 atoms): 330 to 402 s each on 8 vCPUs (AMD EPYC, Intel Xeon).", "a crystal's one-shot HSE06 single point in VASP, after one in r²SCAN+rVV10, 3 runs (24 atoms): 238 to 517 s each on 16 vCPUs (AMD EPYC, Intel Xeon).", "a crystal's single points in VASP, in r²SCAN+rVV10, r²SCAN, PBEsol and the LDA, with Bader's charges by critic2, 2 runs (12 to 24 atoms): 176 to 325 s each on 16 vCPUs (AMD EPYC).", "a crystal's one-shot HSE06 single point in VASP, after one in r²SCAN+rVV10 (12 atoms): 135 s on 8 vCPUs (AMD EPYC).", "a crystal's r²SCAN+rVV10 relaxation in VASP, with steps from PET-MAD, 6 runs (12 atoms): 264 to 519 s each on 8 vCPUs (AMD EPYC)."]}